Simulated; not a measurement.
{"formula": "ZrSnSeS3", "space_group": "Pmn2_1", "property": "band gap", "method": {"name": "HSE06, without phonons or spin–orbit coupling, but for the values that name the coupling", "program": "dft", "known_error": "In our tests on 27 semiconductors to which it gave under 1 eV, HSE06 missed the measured gap by 0.2 eV on average."}, "notes": ["HSE06's band edges were sought on its k-mesh, at points where the ground state's bands lie at or near their edges, and where its own levels pointed to a narrower gap. So a place that symmetry doesn't fix is usually taken from those bands, and is only rough.", "The change that spin–orbit coupling makes to the gap is from HSE06 made self-consistent with it.", "In our tests on 16 gaps under 4 eV, HSE06 with the coupling was 0.2 eV narrower than measured on average, and it can be 1 eV narrower in an ionic crystal.", "Coordinates of k are in the reciprocal axes of the conventional cell."], "values": {"band_gap_eV": 0.78, "gap_type": "indirect", "valence_top_at": "near k = (0, 0.11, 0)", "conduction_bottom_at": "near k = (0.46, 0.5, 0)", "least_direct_gap_eV": 1.32, "least_direct_gap_at": "Γ", "band_gap_with_spin_orbit_eV": 0.73, "least_direct_gap_with_spin_orbit_eV": 1.28}, "structure": {"cell": {"a": 3.7, "b": 6.507, "c": 12.041}, "sites": [["Zr", "2a", 0, 0.0716, 0], ["Sn", "2a", 0, 0.4187, 0.4822], ["Se", "2a", 0, 0.4083, 0.8558], ["S", "2a", 0, 0.0767, 0.3732], ["S", "2a", 0, 0.7301, 0.1083], ["S", "2a", 0, 0.7543, 0.6104]], "relaxed_in": "r²SCAN+rVV10", "starting_structure": "a calculated one from the Open Quantum Materials Database"}, "ground_state": {"method": "r²SCAN+rVV10", "program": "dft", "energy_above_hull_meV_per_atom": 79, "band_gap_eV": 0.32, "band_gap_with_spin_orbit_eV": 0.28, "magnetic_order": "none"}, "run_times": {"this_property": ["HSE06 single point with band energies, 2 runs (12 atoms): 17 s (18 k-points, bands at 2 k-points) and 32 s (64 k-points, bands at 3 k-points) on 16 vCPUs (AMD EPYC).", "HSE06+SOC single point with band energies (12 atoms, 18 k-points, bands at 2 k-points): 99 s on 16 vCPUs (AMD EPYC).", "Together these used 39 vCPU-minutes."]}}